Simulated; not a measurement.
{"formula": "Hf2Ti3N4", "space_group": "P-3m1", "property": "orbital make-up of the electronic states", "method": {"name": "r²SCAN, with Löwdin's projections of the states", "program": "our DFT code", "known_error": "In our tests on 61 crystals, our DFT code and VASP agreed within 0.05 eV on a centre and 1 point on a share nine times in ten, but another choice of orbitals often changes a share by 10 to 60% of itself, and typically moves a centre by 0.1 eV, or by 0.3 for an early metal's d and 0.7 for a metal's p."}, "notes": ["Our DFT code projects the states on free atoms' orbitals, made orthogonal by Löwdin's method, and our own script averages over energy, so counts and shares are approximate.", "A shell's centre is the mean energy of the middle 80% of its filled states, over all its element's atoms, and its marks are the means around their 10% and 90% points. Its count includes its share of the bonds, so a formally empty shell has one too.", "What a shell has below the lowest energy that is counted, as in the 2s bands of N, O and F, is left out, so its count can be short.", "Energies are from the Fermi level, and states are counted down to −12 eV. A shell may have gaps between its marks, so its centre is a mean and needn't be a level. Weight in a distant band can pull a mark far out, and the centre too.", "Densities of states are of both spins, and are converged to about 5%, except beside narrow peaks and in dips. Those at the Fermi level are averaged over about 0.1 eV, so beside a steep edge they take in its tail.", "The rest of the states lies in shells that aren't named, such as most elements' outer s, or in no orbital, as between the atoms. Most metals' empty p shells aren't projected on, so their neighbours' counts and shares take in part of that weight.", "These states are calculated without spin–orbit coupling, which would split Hf 5d."], "values": {"filled_shells": {"Hf 5d": {"electrons_per_atom": 2.4, "centre_eV": -4.78, "lower_mark_eV": -7.3, "upper_mark_eV": -0.9}, "Ti 3d": {"electrons_per_atom": 2.6, "centre_eV": -2.45, "lower_mark_eV": -6.1, "upper_mark_eV": -0.3}, "N 2p": {"electrons_per_atom": 4.2, "centre_eV": -5.55, "lower_mark_eV": -7.2, "upper_mark_eV": -3.9}}, "states_at_the_fermi_level_per_eV_per_atom": 0.37, "mean_states_per_eV_per_atom_in_ranges_from_the_fermi_level": {"−1.5 to 0 eV": 0.45, "−0.3 to 0 eV": 0.46, "0 to 0.3 eV": 0.4, "0 to 1.5 eV": 0.5}, "shares_at_the_fermi_level_percent": {"Ti 3d": 70, "Hf 5d": 15, "N 2p": 11, "the rest": 4}, "states_at_the_fermi_level_per_eV_per_atom_of_its_element": {"Hf 5d": 0.25, "Ti 3d": 0.79, "N 2p": 0.09}}, "structure": {"cell": {"a": 3.096, "c": 12.427}, "sites": [["Hf", "2d", "1/3", "2/3", 0.2047], ["Ti", "1a", 0, 0, 0], ["Ti", "2d", "1/3", "2/3", 0.5946], ["N", "2c", 0, 0, 0.3108], ["N", "2d", "1/3", "2/3", 0.9022]], "relaxed_in": "r²SCAN", "starting_structure": "a calculated one from the Alexandria database"}, "ground_state": {"method": "r²SCAN", "program": "our DFT code", "energy_above_hull_meV_per_atom": 65, "magnetic_order": "none"}, "notes_on_the_results": {"notes": ["Within 1.5 eV of the Fermi level the density of states, per eV and atom and averaged over about 0.1 eV, is highest (0.79) at the upper end of that range. Within 1.5 eV of the Fermi level it is lowest (0.16) at −0.60 eV."]}, "run_times": {"this_property": ["Our DFT code, r²SCAN single point with density of states (9 atoms, 507 k-points, 3,456-point k-mesh for the density of states): 14 s on 16 vCPUs (AMD EPYC)."]}}